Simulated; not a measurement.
{"formula": "K2NaPuF6", "space_group": "P2_1/c", "property": "refractive index and optical absorption", "method": {"name": "r²SCAN by independent particles, moved to HSE06's gap, without excitons, local fields, phonons or spin–orbit coupling", "program": "dft", "known_error": "We have no test on magnets, and in our tests on 54 other crystals with direct gaps over 1.2 eV, it missed the refractive index measured below the gap by 3% on average."}, "notes": ["Spin–orbit coupling, which is left out, splits a partly filled f shell, and may change the gap and this spectrum markedly.", "The onsets share the error of HSE06's gap. We have no test on such magnets, and in our tests on four magnetic dioxides of actinides HSE06 missed the measured gap by 0.3 eV on average.", "The remaining notes are on the crystal's structure and ground state.", "A partly filled 5f shell has several states in r²SCAN, and a calculation can end in one that is up to 0.1 eV per atom above the lowest, with another gap and another ranking of the magnetic orders.", "r²SCAN puts the filled 5f levels of plutonium too high and the empty ones too low, so the real gap may be much wider than r²SCAN's, as it was by 1.5 to 2 eV in our tests of three dioxides.", "With spin–orbit coupling a gap in r²SCAN is usually too narrow, so it needn't be nearer the real one than the gap without.", "r²SCAN can choose the wrong magnetic order, or give one to a crystal that really has none."], "caution": "Some of these results are doubtful; see the notes after them.", "values": {"refractive_index_at_long_wavelengths": 1.44, "electronic_permittivity": 2.06, "refractive_index_at_589_nm": 1.44, "refractive_index_at_589_nm_by_polarisation": {"at 9° from c": 1.44, "along b": 1.45, "nearly perpendicular to the bc plane": 1.45}, "birefringence_at_long_wavelengths": 0.013, "birefringence_at_589_nm": 0.014, "abbe_number": 78, "onset_of_direct_absorption_at_1_per_μm_eV": 6.22, "onset_above_band_gap_eV": 2.29, "onset_of_direct_absorption_at_10_per_μm_eV": 6.54, "direct_absorption_at_589_nm_per_μm": 0, "efficiency_of_an_ideal_solar_cell_0.5_μm_thick_by_direct_absorption_percent": 0.0}, "structure": {"cell": {"a": 6.15, "b": 6.349, "c": 10.672, "beta": 124.16}, "sites": [["K", "4e", 0.2312, 0.0499, 0.7496], ["Na", "2a", 0, 0, 0], ["Pu", "2d", 0.5, 0, 0.5], ["F", "4e", 0.1549, 0.2067, 0.4449], ["F", "4e", 0.2422, 0.7127, 0.4464], ["F", "4e", 0.3487, 0.043, 0.2486]], "relaxed_in": "r²SCAN", "starting_structure": "a calculated one from the Alexandria database"}, "ground_state": {"method": "r²SCAN", "program": "dft", "energy_above_hull_meV_per_atom": 48, "magnetic_order": "ferromagnetic", "kind_of_order_is_decided_in_this_method": false}, "notes_on_the_results": {"notes": ["Every transition is moved up by 2.51 eV, which makes the least direct gap 3.93 eV, as in HSE06. That is also its band gap.", "The transition across r²SCAN's least direct gap, at Γ, is forbidden or nearly so: its Kane energy 2|p|²/m is under 0.01 eV. No transition at that point up to 3.0 eV higher has a mean Kane energy of 1 eV.", "Direct absorption that is under 1 per μm, but can still matter in a thick piece, begins at the least direct gap of 3.93 eV.", "Some polarisation reaches 1 per μm at 6.14 eV, and at 6.35 eV all of them do, a spread of 0.22 eV. The first polarisation lies along b and the last at 58° from a, 90° apart.", "Up to 11 eV, the mean ε₂, smoothed by 0.1 eV, has peaks of 1.1 at 6.8 eV, 0.29 at 9.2 eV and 0.94 at 10.5 eV.", "The shift exceeds the gap that it corrects, so the strength of the absorption near the edge is uncertain. Where that absorption is strong, the index is uncertain too, even at long wavelengths. In a magnet one shift for all transitions is crude, and those within an ion's own shell, which colour many such crystals, are missing. With Pu, spin–orbit coupling could lower the edge by anything from almost nothing to about 1.2 eV, and no value from this spectrum is corrected for that. If p, d or f levels of Pu form a band edge, spin–orbit coupling mixes them, which can brighten a weak or forbidden transition, though not one that parity forbids, and can shrink the spread between polarisations. r²SCAN misplaces the f levels of Pu, so the transitions from or to them are unreliable.", "The remaining notes are on the crystal's structure and ground state.", "The ground state's moments on plutonium are the spins alone, without the orbital moments that spin–orbit coupling brings. The real moments on plutonium, and their order, may be quite different, or they may vanish.", "The magnetic order is undecided, since the lowest states are too close to rank with confidence."]}, "run_times": {"this_property": ["HSE06 single point with band energies, 2 runs (20 atoms, 24 k-points, bands at 5 k-points, spin-polarised): 7.6 to 7.8 min each on 16 vCPUs (Intel Xeon).", "PBEsol+U single point, 2 runs (20 atoms, 8 k-points, spin-polarised): 22 to 40 s each on 4 vCPUs (Intel Xeon).", "PBEsol+U search for the lowest filling of the orbitals (20 atoms, 8 k-points, spin-polarised, light settings): 1.7 min on 4 vCPUs (Intel Xeon).", "r²SCAN single point with independent-particle optics, 2 runs (20 atoms, 120 k-points, spin-polarised): 97 s (1 k-point for the optics, 52 empty bands) and 14 min (94 empty bands, k·p interpolation between the k-points) on 16 vCPUs (Intel Xeon).", "Together these used 8.3 vCPU-hours."]}}